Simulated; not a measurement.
{"formula": "Mn3Au5", "space_group": "P4/mmm", "property": "altermagnetism and spin splitting", "method": {"name": "r²SCAN", "program": "dft", "known_error": "Its classing of a given order agreed with a second analysis for all 137 antiferromagnets in our tests, so it is as sure as the calculated order and structure."}, "notes": ["The values leave out spin–orbit coupling.", "The remaining notes are on the crystal's structure and ground state.", "r²SCAN can give a metal moments that are too large, or that the real one lacks, and can choose the wrong order.", "r²SCAN's large moments on Mn made several metals' volumes over 5% too large in our tests."], "structure": {"cell": {"a": 3.379, "c": 11.681}, "sites": [["Mn", "1a", 0, 0, 0], ["Mn", "2h", 0.5, 0.5, 0.3726], ["Au", "1b", 0, 0, 0.5], ["Au", "2g", 0, 0, 0.2562], ["Au", "2h", 0.5, 0.5, 0.1204]], "relaxed_in": "r²SCAN", "starting_structure": "a calculated one from the Alexandria database"}, "values": {"is_altermagnet": false, "largest_spin_moment_within_a_sphere_μB": 4.17}, "ground_state": {"method": "r²SCAN", "program": "dft", "energy_above_hull_meV_per_atom": 2, "magnetic_order": "antiferromagnetic"}, "notes_on_the_results": {"notes": ["In the calculated order, spins are opposed in all of the Mn2–Mn2 pairs at 2.98 Å and in none of the Mn1–Mn1 pairs at 3.38 Å. An element's sites are numbered as they come in the structure. The real crystal's pattern can be another.", "It isn't an altermagnet, since a translation takes one spin's atoms to the other's, which makes the two spins' bands the same at every k-point. None of the orders that were searched is one."]}}